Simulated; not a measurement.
{"formula": "KHF2", "space_group": "I4/mcm", "property": "relaxed structure and ground state", "method": {"name": "optB86b-vdW", "program": "VASP 6.6.1", "in_general": "The crystal is relaxed with density functional theory in VASP, a plane-wave PAW code, using optB86b-vdW, a nonlocal van der Waals functional, with spin. DFT starts from a learned potential's guess (PET-MAD or PET-OMat) where that lies near the starting structure, and from the starting structure too where the guess goes far. A few collinear magnetic orders are tried wherever a moment survives, and the relaxation keeps the starting symmetry unless such an order lowers it. All this is at 0 K, for perfectly ordered crystals, without zero-point energy, spin–orbit coupling or a Hubbard U. VASP gives the energies, forces and stresses, and our own optimiser moves the atoms and the cell, with the stress corrected for the finite cutoff."}, "structure": {"cell": {"a": 5.647, "c": 6.733}, "sites": [["K", "4a", 0, 0, 0.25], ["H", "4d", 0, 0.5, 0], ["F", "8h", 0.1441, 0.6441, 0]], "relaxed_in": "optB86b-vdW", "starting_structure": "a measured one from the Crystallography Open Database", "before_relaxation": {"space_group": "I4/mcm", "cell": {"a": 5.67, "c": 6.81}, "sites": [["K", "4a", 0, 0, 0.25], ["H", "4d", 0, 0.5, 0], ["F", "8h", 0.1408, 0.6408, 0]]}}, "values": {"volume_Å3_per_atom": 13.42, "density_g_per_cm3": 2.42, "formation_energy_eV_per_atom": -2.376, "band_gap_eV": 7.18, "least_direct_gap_eV": 7.24, "magnetic_order": "none"}, "measured": ["Measured at an unlisted temperature: a = 5.670 Å and c = 6.810 Å (Peterson and Levy, The Journal of Chemical Physics, 1952; COD 1009029). The relaxed volume is 1.9% smaller. In the measured cell, the relaxed fractional coordinates put every atom within 0.03 Å of its measured place."], "notes_on_the_results": {"notes": ["Relaxed KHF₂: space group I4/mcm, 8 atoms in the primitive cell, 13.42 Å³ per atom, 2.42 g/cm³", "Neighbours: K has 8 F at 2.75 Å [KF₈ square antiprism]. H has 2 F at 1.15 Å (180° apart). F has 1 H at 1.15 Å and 4 K at 2.75 Å. The shortest K–K distance is 3.37 Å.", "Formation energy: −2.376 eV per atom, from bcc K (space group Im-3m), H₂ molecules and F₂ molecules.", "Magnetism: no moments survive from a start with parallel spins.", "Band gap (optB86b-vdW): 7.18 eV, indirect, from the zone-boundary point k = (0, 0, 1) to Γ. The least direct gap is 7.24 eV, at Γ. Here k is in the reciprocal axes of the conventional cell."]}, "run_times": {"this_calculation": ["VASP, optB86b-vdW single point, 2 runs (8 atoms): 24 s (75 k-points, spin-polarised, light settings) and 36 s (192 k-points) on 16 vCPUs (Intel Xeon).", "The learned potential PET-OMat, finite-difference Hessian to precondition DFT's relaxation (8 atoms): 14 s on 4 vCPUs (AMD EPYC).", "VASP, optB86b-vdW relaxation (8 atoms, 75 k-points, 3 steps): 43 s on 16 vCPUs (Intel Xeon).", "VASP, optB86b-vdW single point with band energies (8 atoms, 5×5×5 k-mesh, bands at 65 k-points): 54 s on 16 vCPUs (AMD EPYC).", "Together these used 43 vCPU-minutes."]}}